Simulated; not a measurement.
{"formula": "HfTi2Pd4Sb4", "space_group": "I-42m", "property": "surface energy and band edges", "of": {"face": "(1 0 1)", "termination": "half a plane of Sb, with Pd at 0.71 Å beneath it as cut"}, "method": {"name": "r²SCAN on a slab, with HSE06 for the band edges that are marked so", "program": "dft", "known_error": "In our tests on ten faces, ionisation energies were on average 0.4 eV off in HSE06 and 0.8 in r²SCAN, and up to 1.1 and 1.7 too low (MgO), and seven faces' affinities 0.3 and 0.4 eV off on average, and up to 0.9 and 1.2; the surface energy is untested."}, "notes": ["The band edges given are the crystal's own.", "The surface stress is rough: in our test on one face of a metal, it went from 0.8 to 1.9 N/m with the mesh and the thickness.", "The cut leaves half of one plane on each side, and a face that ends in a whole plane can have very different values.", "The cut breaks 9.3 Pd–Sb (2.64 to 2.73 Å), 7.0 Ti–Sb (3.07 to 3.12 Å), 4.7 Ti–Pd (2.64 Å) and 2.3 Hf–Sb (3.12 Å) bonds per nm², for the two new faces together.", "The slab is bare and stoichiometric. A learned potential (PET-OMat) chose its cut and starting positions, from which r²SCAN relaxed it, with its middle held. A reconstruction may have been missed.", "The values leave out spin–orbit coupling."], "caution": "Some of these results are doubtful; see the notes after them.", "values": {"surface_energy_J_per_m2": 1.31, "ionisation_energy_eV": 4.69, "electron_affinity_eV": 3.92, "ionisation_energy_hse06_eV": 4.79, "electron_affinity_hse06_eV": 3.82, "work_function_eV": 4.36, "gap_at_face_eV": 0.0, "tensile_surface_stress_averaged_over_directions_N_per_m": 1.2, "outer_atoms_move_out_from_slab_middle_A": {"Sb": -0.21}}, "structure": {"cell": {"a": 6.233, "c": 12.271}, "sites": [["Hf", "2a", 0, 0, 0], ["Ti", "4d", 0, 0.5, 0.25], ["Pd", "8i", 0.2405, 0.2405, 0.1317], ["Sb", "4c", 0, 0.5, 0], ["Sb", "4e", 0, 0, 0.2608]], "relaxed_in": "r²SCAN", "starting_structure": "a calculated one from the Open Quantum Materials Database", "slab": {"atoms": 66, "thickness_A": 16.7, "surface_cell": {"a": 6.23, "b": 13.76, "gamma": 90.0}}}, "ground_state": {"method": "r²SCAN", "program": "dft", "energy_above_hull_meV_per_atom": 5, "magnetic_order": "none"}, "notes_on_the_results": {"notes": ["The face has states of its own at the Fermi level. Moments or a larger reconstruction could open a gap and lower the energy.", "HSE06 was run on a mesh that is coarse for a slab with no gap, so its band edges are less sure.", "Another cut of this face gives 1.3 J/m², as the mean of its two sides.", "Another cut of this face gives 1.29 J/m², as the mean of its two sides.", "The remaining notes are on the crystal's structure and ground state.", "Without spin–orbit coupling, a narrow gap in r²SCAN of a compound of Sb, Te, Hg or Tl can be too wide as well as too narrow."]}, "run_times": {"this_property": ["The learned potential PET-OMat, first guess at the structure, which DFT may not use (11 atoms): 7 s on 4 vCPUs (AMD EPYC).", "The learned potential PET-OMat, screening and relaxations of candidate slabs, 4 runs (at most 128 atoms): from 51 s (1 face) to 5.5 min (12 faces) on 16 vCPUs (AMD EPYC), summing to 8.7 min.", "r²SCAN single point, 38 runs: from 25 s (22 atoms, 12 k-points, cell with vacuum) to 27 min (110 atoms, 32 k-points, cell with vacuum) on 16 vCPUs, summing to 2.6 h.", "r²SCAN single point, 4 runs: from 52 s (11 atoms, 150 k-points) to 2.0 min (33 atoms, 9 k-points, cell with vacuum) on 4 vCPUs (Intel Xeon), summing to 5.2 min.", "r²SCAN relaxation in a fixed cell, 18 runs (cell with vacuum): from 37 s (33 atoms, 25 k-points, 5 steps) to 18 min (110 atoms, 15 k-points, 6 steps) on 16 vCPUs, summing to 75 min.", "HSE06 single point with band energies (11 atoms, 75 k-points, bands at 4 k-points): 75 s on 16 vCPUs (Intel Xeon).", "r²SCAN single point with band energies (11 atoms, 75 k-points, bands at 1 k-point): 16 s on 4 vCPUs (Intel Xeon).", "r²SCAN single point with band energies, 2 runs (66 atoms, cell with vacuum): 3.7 min (36 k-points, bands at 14 k-points) and 9.2 min (40 k-points, bands at 17 k-points) on 16 vCPUs.", "HSE06 single point, 6 runs (cell with vacuum): from 4.0 min (44 atoms, 6 k-points) to 25 min (66 atoms, 6 k-points) on 16 vCPUs, summing to 68 min.", "Together these used 86 vCPU-hours.", "These runs were for 7 cuts of its faces together."]}}